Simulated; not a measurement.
{"formula": "GaAlTe2", "space_group": "P-6m2", "property": "refractive index and optical absorption", "method": {"name": "r²SCAN+rVV10 by independent particles, moved to HSE06's gap, without excitons, local fields, phonons or spin–orbit coupling", "program": "dft", "known_error": "In our tests on 54 crystals with direct gaps over 1.2 eV, it missed the refractive index measured below the gap by 3% on average, while Abbe numbers were about a quarter too high, and absorption near the edge was often only half the measured."}, "notes": ["Local fields would lower the index and the absorption most for light polarised perpendicular to its layers. In our tests on four layered semiconductors, that index less the one within the layers was 0.2 to 0.6 too high, so a large birefringence may be half the real one, and a small one many times too small or of the wrong sign. If p, d or f levels of Te form a band edge, spin–orbit coupling mixes them, which can shrink the spread between polarisations.", "The onsets share the error of HSE06's gap. In our tests on 150 semiconductors to which it gave 1 to 4 eV, HSE06 missed the measured gap by 0.3 eV on average, and was up to about 1 eV too narrow in ionic ones.", "The remaining notes are on the crystal's structure and ground state.", "Without spin–orbit coupling, a narrow gap in r²SCAN+rVV10 of a compound of Sb, Te, Hg or Tl can be too wide as well as too narrow."], "caution": "Some of these results are doubtful; see the notes after them.", "values": {"refractive_index_at_long_wavelengths": 2.85, "electronic_permittivity": 8.12, "refractive_index_at_589_nm": 3.19, "refractive_index_at_589_nm_by_polarisation": {"across c": 3.23, "along c": 3.1}, "birefringence_at_long_wavelengths": 0.149, "birefringence_at_589_nm": 0.136, "abbe_number": null, "onset_of_direct_absorption_at_1_per_μm_eV": 2.42, "onset_above_band_gap_eV": 1.22, "onset_of_direct_absorption_at_10_per_μm_eV": 2.96, "direct_absorption_at_589_nm_per_μm": 0.69, "efficiency_of_an_ideal_solar_cell_0.5_μm_thick_by_direct_absorption_percent": 9.4}, "structure": {"cell": {"a": 4.076, "c": 17.142}, "sites": [["Ga", "2g", 0, 0, 0.0708], ["Al", "2h", "1/3", "2/3", 0.4253], ["Te", "2g", 0, 0, 0.3513], ["Te", "2i", "2/3", "1/3", 0.144]], "relaxed_in": "r²SCAN+rVV10", "starting_structure": "a calculated one, made by putting other elements into a structure from the Materials Project or the Crystallography Open Database and relaxing it with the learned potential PET-OMat"}, "ground_state": {"method": "r²SCAN+rVV10", "program": "dft", "energy_above_hull_meV_per_atom": 14, "magnetic_order": "none"}, "notes_on_the_results": {"notes": ["Every transition is moved up by 0.33 eV, which makes the least direct gap 1.78 eV, as in HSE06. The band gap in HSE06 is 1.20 eV, and without phonons nothing is absorbed between the two.", "The transition across r²SCAN+rVV10's least direct gap, at Γ, is allowed: its Kane energy 2|p|²/m is 2.04 eV, as a mean over polarisations (0.00 across c and 6.1 along c).", "Direct absorption that is under 1 per μm, but can still matter in a thick piece, begins at the least direct gap of 1.78 eV.", "Some polarisation reaches 1 per μm at 1.85 eV, and at 2.77 eV all of them do, a spread of 0.93 eV. By axis, it is first reached at 2.77 eV across c and 1.85 eV along c.", "Up to 9 eV, the mean ε₂, smoothed, has a peak of 19 at 4.5 eV.", "Light of 589 nm lies above the direct gap, so the index there is the real part of a complex one, which we haven't tested and which can change fast with the wavelength. The mean index rises by 0.3069 from 656 to 486 nm, for an Abbe number of 7.1, which doesn't count, since the crystal absorbs at or near those wavelengths.", "Sunlight (AM1.5G) offers 40.1 mA/cm² above the band gap of 1.20 eV, of which a film 500 nm thick on a mirror, with no reflection at its front, absorbs 11.8 by direct transitions. With only the radiative loss of a perfect absorber with that gap, a film's efficiency would be 9.4%. With so indirect a gap a real film also absorbs with a phonon's help, as silicon does, and could be far more efficient.", "Spin–orbit coupling, which is left out, narrows the least direct gap by 0.09 eV, and may move the onsets by as much.", "The remaining notes are on the crystal's structure and ground state.", "The crystal lies 14 meV per atom above another structure of this formula, one from our own calculations in space group Cm."]}, "run_times": {"this_property": ["HSE06 single point with band energies (8 atoms, 98 k-points, bands at 4 k-points): 37 s on 16 vCPUs (AMD EPYC).", "r²SCAN+rVV10 single point with independent-particle optics, 2 runs (8 atoms, 162 k-points): 31 s (1 k-point for the optics, 14 empty bands) and 3.8 min (44 empty bands) on 4 vCPUs (AMD EPYC).", "Together these used 27 vCPU-minutes."]}}